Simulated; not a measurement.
{"title": "A matched pair for the selective deposition of Ru: Ru(tmm)(CO)₃, with HexSH as the inhibitor, on TiN(100) and on SiO₂", "precursor": "Ru(tmm)(CO)₃ [tricarbonyl(trimethylenemethane)ruthenium]", "inhibitor": "HexSH [hexanethiol]", "co-reactant": "H₂ [hydrogen]", "series": ["Selective deposition: each precursor, after HexSH [hexanethiol], on two surfaces. The first is bare TiN(100), and the second is amorphous SiO₂ with 4.1 OH per nm²", "Selective deposition: Ru(tmm)(CO)₃ [tricarbonyl(trimethylenemethane)ruthenium], after each inhibitor, on two surfaces. The first is bare TiN(100), and the second is amorphous SiO₂ with 4.1 OH per nm²"], "method": "Plane-wave PAW DFT, on periodic slabs. Learned potentials quenched any glass and proposed the poses and paths, and r²SCAN+rVV10 refined the lowest, so it gives the structures, bond lengths and charges. The other functionals' energies are single points on those structures, with hybrids only where the slab has a gap. A lower pose or path may exist, and only a few sorts of first reaction were searched. On a layer those were up to three sorts at what is left of the surface, and one attack on the inhibitor.", "known_errors": "Such calculations failed our test of whether they predict a measured selectivity. A kinetic rule, which we fixed beforehand, turned their energies into a call of growth on one surface, on the other, or with no selectivity. It was right for 22 of 50 published cases (44%), where always saying “no selectivity” is right for 25. Of the 25 selective cases it got 6 and had 3 backwards, and it called 9 of the other 25 selective. Where all the functionals agreed it was right for 19 of 38. On 24 further cases it got 11, as does that same guess. This tests the slabs, the energies and that rule together, and says nothing of any one energy's accuracy. The simpler comparisons of rates that are given here weren't tested themselves, and neither they nor the methods' agreement should be read as a forecast of whether or where a film grows. Each surface is one small, ideal patch, which is taken to stay as it is. A rate is that of the most reactive site that was found, however scarce, so a face with few such sites can seem as reactive as one with many. Steps, grain boundaries, dirt, later reactions, the precursor's decomposition in the gas and the growth of nuclei are left out, so a ratio of first steps' rates isn't a film's selectivity. This method's transition states missed our check against measurements: r²SCAN+rVV10 put 18 of 19, mostly of small molecules on silicon and metals, lower against the gas than experiments do, and was off by 0.38 eV on average (76% of their mean size, or 3.7 decades in a rate at 250 °C), and rev-vdW-DF2 by 0.30 eV (59%). A second check judged r²SCAN+rVV10's mean errors by pass marks that we fixed beforehand. Its measurements are mostly of small molecules, and its desorptions mostly of weakly bound ones, near 200 K. The 55 free-energy barriers to desorption from metals were 22% off, mostly too high, which passes, but is no better than guessing one value for all (rev-vdW-DF2 was 30% off, mostly too low, and misses). Without Au and Ag r²SCAN+rVV10's error is 32%, which would miss. The 31 on bare oxides and graphite were 18% off, which passes (rev-vdW-DF2 was 29% off, and misses). The 20 prefactors of desorption were 1.5 decades off, mostly too high, which only just passes, but is no better than guessing one value for all. The 16 free-energy barriers to a first reaction on metals were 26% off, mostly too low, which misses (rev-vdW-DF2 was 26% off, mostly too low, and misses). The 14 free-energy barriers to a layer's decomposition on metals were 51% off, mostly too high, which misses, and is no better than guessing one value for all (rev-vdW-DF2 was 50% off, and misses). The worst was four times too high, in a perfect layer that left its fragments no free site, and 3 more layers gave no value. The 10 chances that a precursor reacts at a collision were 4.2 decades off, too high in 8, which misses, and is no better than guessing one value for all (rev-vdW-DF2 was 4.0 decades off, too high in 8, and misses). About half of those references are our estimates from the dose that saturates a face, whereas the calculation is for its best site. The 12 chances that H₂ or CH₄ reacts at a collision with a metal were 1.6 decades off, too high in 12, which passes (rev-vdW-DF2 was 1.0 decades off, too high in 10, and passes). The 43 full layers' densities were 27% off, which misses. On metals the outcome was right for 42 of 43 molecules that react on heating, and 18 of 27 that leave whole, which misses. Another 5 of its slowest cases hadn't ended. No rate was checked for a precursor of Mo, Ru or Hf, on a native oxide, or for any precursor on a layer. The SiO₂ slab isn't in its lowest form. The values here count from the slab as it was prepared, unless they say otherwise.", "definitions": "Energies are electronic ones, in eV, with no zero-point term. A binding energy, a top and a reaction energy count from the surface and the molecule apart, and are negative where they lie lower. A reaction's top is its highest saddle, or what stands in for one, and its products may lie higher still. Its barrier is that top above the whole molecule's bound state, as it's given. No barrier was searched between that state and the gas or a path's start, so the desorption barrier is taken as the binding's size. A reaction's values are those of the site where its path was followed, and its product may lie lower at another. A table of the fastest reaction's rates takes each method's own fastest at each temperature. But on a layer each reaction's way in from the gas was followed too, and gives the top where it's the harder step. A layer's loss counts from the intact layer, with any co-reactant apart. It's that of one of the better-held molecules, so a weaker one may go sooner, and the last ones later. A method that has no value for it is given r²SCAN+rVV10's in the fates. Those and the uptakes are a freshly dosed layer's, before any co-reactant. A star marks what is bound to the surface, and ·H a molecule or ligand that has taken up a hydrogen.", "rates": {"about": "Rates are by transition-state theory, from each named method's energies on r²SCAN+rVV10's structures, with a value for each temperature. The spread is the range of the methods' logarithms. rev-vdW-DF2 and optB88-vdW are close kin, so their agreement shows little. Gases are ideal, with their translation, rigid rotation, symmetry number and spin. Calculated vibrations are r²SCAN+rVV10's harmonic ones, of the whole molecule and of the surface's light atoms that it engages. A small imaginary one counts as real, and any under 50 cm⁻¹ is raised to that. Estimated vibrations come from a rule of ours, which turns a gas's rigid motions into soft vibrations and is fitted to calculated ones, so their prefactors are only typical ones. On 919 calculated states, most of them outside that fit, it misses the free energy's thermal part by 12% on average (about 13-fold in a rate at 280 °C), and by far more with bulky ligands, so it's shifted to match a like calculated state where there is one. For a bulky precursor that is bonded or reacting on an insulator's layer, that shift instead comes from fits of ours to how tightly its structure is held, made on about 4,000 calculated states. With each face left out in turn, they miss those states' thermal part by 5% on average (about threefold in a rate at 250 °C). They're less sure in the most crowded states, and at a top that is no saddle. On a conductor's layer the same fits are used, and are less sure, since they were made on insulators. They're corrected there by half of their mean miss on the clean face, for that precursor or else for others. Every site is taken to cover 0.2 nm², to match the calculated one, to ignore its neighbours and to trap each molecule that strikes it while it's empty. Desorption follows from that by detailed balance. “At once” marks a constant over kT/h, about 10¹³ s⁻¹, where this theory fails and no spread is given. A reaction's rate is how fast an unreacted site is converted for good, if that were its only reaction. A product can fall back until its by-product leaves, or until a further step uses it up, which is assumed to take a second. Only the time that a site spends unreacted is counted, so a rate can exceed that step's. A layer's group that leaves as a molecule counts as lost only once it's in the gas. An H atom that splits off an arriving molecule on a metal is assumed not to return. The rate includes the wait for a molecule, so it can't exceed the collisions, and methods that all reach that limit may still differ on the barrier. Tunnelling, other conformers and a weakly bound molecule's free gliding are left out, so the spread isn't the whole error. These are single steps on an ideal face, and not rates of growth.", "celsius": [150, 250, 350], "pressures_Pa": {"precursor": 10, "inhibitor": 100, "co-reactant": 100}}, "surfaces": {"TiN(100)": {"is": "bare TiN(100)", "work_function_eV": {"r²SCAN+rVV10": 2.79}}, "SiO₂": {"is": "amorphous SiO₂ with 4.1 OH per nm²", "note": "This is one patch of 1.5 nm² of one glass, whose sites differ from each other and from other patches'. It has strained small rings, and hollows about 5 Å deep.", "its_form_here": "These are the values of another form of the surface, 0.02 eV below the prepared one in r²SCAN+rVV10, to which it relaxed once a molecule was taken off.", "slab's_band_edges_from_the_vacuum_eV": {"r²SCAN+rVV10": {"highest_filled": -7.92, "lowest_empty": -1.73}, "HSE06-D3(BJ)": {"highest_filled": -8.86, "lowest_empty": -1.55}}}}, "precursor_on_the_clean_surfaces": {"TiN(100)": {"cell": "1.16 nm², 104 atoms before the gas, 3×3 k-points and 540 eV", "whole_molecule": {"held_by": "2 bonds between its C and the face's Ti and 3 bonds between its O and the face's Ti", "shortest_distances_Å": {"its C to the face's Ti": 2.13, "its O to the face's Ti": 2.13}, "its_most_stretched_bond": "C–O, by 8%", "bader_charge_of_the_bound_molecule_e": -1.15, "binding_energy_eV": {"r²SCAN+rVV10": -1.53, "rev-vdW-DF2": -1.04, "optB88-vdW": -1.26, "spread": "0.49 eV (32%)"}, "vibrations": "calculated", "desorption": {"log10_prefactor_per_second_at_250_C": 19.3, "log10_rate_constant_per_second": {"r²SCAN+rVV10": [1.7, 5.1, 7.4], "rev-vdW-DF2": [7.6, 9.9, 11.4], "optB88-vdW": [5.0, 7.8, 9.6], "spread": [5.9, 4.8, 4.0]}}}, "fastest_reaction_by_r²SCAN+rVV10_at_250_C": {"equation": "Ru(tmm)(CO)₃ → Ru(tmm)(CO)₂* + CO*", "doubts": ["Some of these results are doubtful; see the notes after them."], "sort": "scission of its Ru–CO bond", "lengths_at_its_top_Å": {"Ru–C, parting": 2.74}, "bader_charge_of_the_gas's_atoms_at_its_end_e": -1.15, "reaction_energy_eV": {"r²SCAN+rVV10": -1.75, "rev-vdW-DF2": -1.32, "optB88-vdW": -1.57, "spread": "0.43 eV (25%)"}, "vibrations": "calculated", "log10_prefactor_per_second_at_250_C": 13.1, "notes_on_the_results": {"doubts": ["By r²SCAN+rVV10 at 250 °C its product mostly falls back, so its rate rests on the assumed further step, and would be higher if that is quicker, as when its parts move apart on the metal or one of them desorbs.", "Its reaction energy is that of a lower form of the product, to which no way was calculated."]}}, "other_reactions": [{"equation": "Ru(tmm)(CO)₃ → RuC₇H₆O₃*, with new covalent bonds", "r²SCAN+rVV10": {"reaction_energy_eV": -1.32}, "notes_on_the_results": {"doubts": ["At 250 °C its product mostly falls back."]}}, {"equation": "Ru(tmm)(CO)₃ → C₇H₅O₃Ru* + H*, by C–H scission, with the H going to the face's N", "r²SCAN+rVV10": {"reaction_energy_eV": 0.11}, "notes_on_the_results": {"doubts": ["At 250 °C its product mostly falls back."]}}]}, "SiO₂": {"cell": "1.45 nm², 101 atoms before the gas, 1×1 k-points and 540 eV", "whole_molecule": {"held_by": "1 hydrogen bond between its O and the face's H", "shortest_distances_Å": {"its O to the face's H": 2.04}, "bader_charge_of_the_bound_molecule_e": 0.04, "binding_energy_eV": {"r²SCAN+rVV10": -0.86, "rev-vdW-DF2": -0.73, "optB88-vdW": -1.06, "HSE06-D3(BJ)": -0.93, "ωB97M-V": -0.89, "spread": "0.33 eV (38%)"}, "vibrations": "calculated", "desorption": {"log10_prefactor_per_second_at_250_C": 17.6, "log10_rate_constant_per_second": {"r²SCAN+rVV10": [8.8, 10.5, 11.6], "rev-vdW-DF2": [10.3, 11.7, 12.7], "optB88-vdW": [6.3, 8.5, 9.9], "HSE06-D3(BJ)": [7.9, 9.8, 11.0], "ωB97M-V": [8.4, 10.2, 11.4], "spread": [4.0, 3.2, 2.8]}}}, "fastest_reaction_by_r²SCAN+rVV10_at_250_C": {"equation": "O–H* + Ru(tmm)(CO)₃ → O–Ru(CO)₃(tmm·H)*", "doubts": ["Some of these results are doubtful; see the notes after them."], "sort": "addition of the face's O–H to its tmm ligand and its Ru", "lengths_at_its_top_Å": {"O–H, parting": 1.51, "H–C, forming": 1.3, "Ru–O, forming": 3.41}, "bader_charge_of_the_gas's_atoms_at_its_end_e": 0.73, "reaction_energy_eV": {"r²SCAN+rVV10": -1.23, "rev-vdW-DF2": -1.05, "optB88-vdW": -1.39, "HSE06-D3(BJ)": -1.19, "ωB97M-V": -1.33, "spread": "0.34 eV (28%)"}, "vibrations": "calculated", "log10_prefactor_per_second_at_250_C": 12.0, "notes_on_the_results": {"doubts": ["By r²SCAN+rVV10 at 250 °C its product mostly falls back, so its rate rests on the assumed further step, and would be higher if that is quicker.", "Its reaction energy is that of a lower form of the product, to which no way was calculated."]}}, "other_reactions": [{"equation": "Ru(tmm)(CO)₃ → Ru(tmm)(CO)₂* + CO", "doubts": ["Some of these results are doubtful; see the notes after them."], "r²SCAN+rVV10": {"reaction_energy_with_the_by_product_in_the_gas_eV": 0.93}, "notes_on_the_results": {"doubts": ["Its saddle is very loose, or another motion's."]}}]}}, "inhibitor_on_the_clean_surfaces": {"TiN(100)": {"cell": "1.16 nm², 104 atoms before the gas, 3×3 k-points and 510 eV", "doubts": ["Some of these results are doubtful; see the notes after them."], "whole_molecule": {"held_by": "1 bond between its S and the face's Ti", "shortest_distances_Å": {"its S to the face's Ti": 2.69}, "bader_charge_of_the_bound_molecule_e": -0.07, "binding_energy_eV": {"r²SCAN+rVV10": -1.31, "rev-vdW-DF2": -1.12, "optB88-vdW": -1.32, "spread": "0.20 eV (15%)"}, "vibrations": "calculated", "desorption": {"log10_prefactor_per_second_at_250_C": 18.5, "log10_rate_constant_per_second": {"r²SCAN+rVV10": [3.9, 6.7, 8.6], "rev-vdW-DF2": [6.1, 8.5, 10.1], "optB88-vdW": [3.8, 6.6, 8.5], "spread": [2.3, 1.9, 1.6]}}}, "fastest_reaction_by_r²SCAN+rVV10_at_250_C": {"equation": "HexSH → C₆H₁₃S* + H*, by S–H scission, with the H going to the face's N", "doubts": ["Some of these results are doubtful; see the notes after them."], "sort": "scission of its S–H bond at the face's N", "lengths_at_its_top_Å": {"S–H, parting": 1.56, "H–N, forming": 1.45}, "bader_charge_of_the_gas's_atoms_at_its_end_e": -0.29, "vibrations": "calculated", "log10_prefactor_per_second_at_250_C": 12.8, "notes_on_the_results": {"doubts": ["By r²SCAN+rVV10 at 250 °C its H could return within a second, so its rate holds only if that H is carried off."]}}, "other_reactions": [{"equation": "HexSH → C₆H₁₃S* + H*, by S–H scission, on the face's metal atoms", "doubts": ["Some of these results are doubtful; see the notes after them."], "notes_on_the_results": {"doubts": ["On its path the molecule comes near its periodic image, so the values include that contact.", "Its reaction energy is that of a lower form of the product, to which no way was calculated."]}}, {"equation": "HexSH → SH* + C₆H₁₃*", "doubts": ["Some of these results are doubtful; see the notes after them."], "notes_on_the_results": {"doubts": ["On its path the molecule comes near its periodic image, so the values include that contact."]}}], "notes_on_the_results": {"doubts": ["The bound molecule comes within 2.3 Å of its periodic image, so its energy includes that contact."]}}, "SiO₂": {"cell": "1.45 nm², 101 atoms before the gas, 1×1 k-points and 540 eV", "whole_molecule": {"held_by": "2 hydrogen bonds between its S and the face's H", "shortest_distances_Å": {"its S to the face's H": 2.21}, "bader_charge_of_the_bound_molecule_e": 0.09, "binding_energy_eV": {"r²SCAN+rVV10": -1.04, "rev-vdW-DF2": -0.99, "optB88-vdW": -1.29, "HSE06-D3(BJ)": -1.16, "ωB97M-V": -1.05, "spread": "0.30 eV (29%)"}, "vibrations": "calculated", "desorption": {"log10_prefactor_per_second_at_250_C": 17.9, "log10_rate_constant_per_second": {"r²SCAN+rVV10": [6.9, 9.0, 10.4], "rev-vdW-DF2": [7.5, 9.6, 10.9], "optB88-vdW": [3.9, 6.6, 8.4], "HSE06-D3(BJ)": [5.4, 7.8, 9.4], "ωB97M-V": [6.8, 8.9, 10.4], "spread": [3.6, 3.0, 2.5]}}}, "fastest_reaction_by_r²SCAN+rVV10_at_250_C": {"equation": "OH* + HexSH → C₆H₁₃S* + H₂O", "sort": "condensation of its S–H with the face's O–H group", "lengths_at_its_top_Å": {"S–H, parting": 2.88, "Si–O, parting": 2.25, "H–O, forming": 0.98, "Si–S, forming": 2.16}, "reaction_energy_with_the_by_product_in_the_gas_eV": {"r²SCAN+rVV10": 0.34, "rev-vdW-DF2": 0.29, "optB88-vdW": 0.1, "HSE06-D3(BJ)": 0.15, "ωB97M-V": 0.29, "spread": "0.24 eV (71%)"}, "desorption_barrier_of_the_by_product_eV": {"r²SCAN+rVV10": 0.38, "rev-vdW-DF2": 0.35, "optB88-vdW": 0.39, "HSE06-D3(BJ)": 0.36, "ωB97M-V": 0.36, "spread": "0.04 eV (11%)"}, "vibrations": "calculated", "log10_prefactor_per_second_at_250_C": 12.3}, "other_reactions": [{"equation": "HexSH → C₆H₁₃S* + H*, by S–H scission, opening one of the face's Si–O bonds", "doubts": ["Some of these results are doubtful; see the notes after them."], "notes_on_the_results": {"doubts": ["At 250 °C its product mostly falls back.", "One of its bonds parts where no saddle was located, so its saddle is that of another stage.", "A path with a saddle 0.16 eV lower was passed over, for its poorer product or its other stages."]}}]}}, "inhibitor_layers": {"TiN(100)": {"form": "a layer of C₆H₁₃S from HexSH, held by S–Ti bonds (HexSH → C₆H₁₃S* + ½ H₂)", "doubts": ["Some of these results are doubtful; see the notes after them."], "molecules_in_the_cell": 10, "molecules_per_nm2": 5.6, "height_Å": 9.9, "bonds_to_the_face": {"S–Ti": {"for_each_molecule": 2.0, "mean_Å": 2.61}}, "share_of_the_face_hidden_from_above": 1.0, "widest_opening_from_above_Å": 0.0, "widest_opening_with_one_missing_Å": 1.3, "energy_of_adding_the_first_eV": {"r²SCAN+rVV10": -1.79, "rev-vdW-DF2": -1.51, "optB88-vdW": -1.72, "spread": "0.28 eV (16%)"}, "loss_by_heat": {"equation": "2 C₆H₁₃S* → C₁₂H₂₆S* + S*", "doubts": ["Some of these results are doubtful; see the notes after them."], "reaction_energy_eV": {"r²SCAN+rVV10": 1.03, "rev-vdW-DF2": 1.02, "optB88-vdW": 0.97, "spread": "0.06 eV (6%)"}, "vibrations": "calculated and estimated", "log10_rate_of_crossing_its_top_per_molecule_per_second": {"r²SCAN+rVV10": [-11.3, -6.6, -3.3], "rev-vdW-DF2": [-10.1, -5.6, -2.5], "optB88-vdW": [-9.2, -4.8, -1.9], "spread": [2.1, 1.8, 1.4]}, "notes_on_the_results": {"doubts": ["By r²SCAN+rVV10 at 250 °C its product mostly falls back, so its rate of crossing is an upper limit on its decomposing by this path.", "A stretch of its way has no located saddle, and a higher one may lie there.", "Bonds other than its own changed too, and the energies include that.", "In 2 C₆H₁₃S* → C₁₂H₂₆S* + S* nothing was followed to the gas. Its products lie where the path ended, which may be far above their lowest places. So the molecule may decompose nearly as fast as it crosses that top."]}}, "loss_by_H₂": {"equation": "C₆H₁₃S* + H₂ → HexSH + H* (one of its paths)", "doubts": ["Some of these results are doubtful; see the notes after them."], "note": "In r²SCAN+rVV10 its top is crossed far faster than this, and the rate is set by the escape of what leaves.", "reaction_energy_with_the_by_product_adsorbed_eV": {"r²SCAN+rVV10": 0.99, "rev-vdW-DF2": 1.02, "optB88-vdW": 0.99, "spread": "0.03 eV (3%)"}, "reaction_energy_with_the_by_product_in_the_gas_eV": {"r²SCAN+rVV10": 2.23, "rev-vdW-DF2": 2.02, "optB88-vdW": 2.37, "spread": "0.35 eV (16%)"}, "vibrations": "calculated", "log10_rate_per_molecule_per_second": {"r²SCAN+rVV10": [-15.4, -10.4, -7.1], "rev-vdW-DF2": [-12.9, -8.6, -6.3], "optB88-vdW": [-17.0, -11.7, -8.1], "spread": [4.1, 3.1, 1.8]}, "notes_on_the_results": {"doubts": ["A stretch of its way has no located saddle, and a higher one may lie there.", "This is of H₂'s binding. No bound state of the whole molecule was found."]}}, "notes_on_the_results": {"doubts": ["The program warned of the cell with 11 molecules (density in vacuum)."]}}, "SiO₂": {"form": "a layer of C₆H₁₃S from HexSH, held by S–Si bonds, in place of some of the face's OH (HexSH + OH* → C₆H₁₃S* + H₂O)", "molecules_in_the_cell": 5, "molecules_per_nm2": 3.4, "height_Å": 5.7, "bonds_to_the_face": {"S–Si": {"for_each_molecule": 1.0, "mean_Å": 2.11}}, "share_of_the_face_hidden_from_above": 1.0, "widest_opening_from_above_Å": 0.2, "widest_opening_with_one_missing_Å": 3.3, "face's_protons_left_in_the_cell": {"O–H": 1}, "energy_of_adding_the_first_eV": {"r²SCAN+rVV10": -0.01, "rev-vdW-DF2": -0.03, "optB88-vdW": -0.29, "HSE06-D3(BJ)": -0.21, "ωB97M-V": -0.08, "spread": "0.28 eV"}, "notes_on_the_results": {"doubts": ["By r²SCAN+rVV10 this form wouldn't be taken up in 100 s at 100 Pa and then stay for a second, between 100 and 300 °C, so the layer may not form.", "At 200 °C, with the inhibitor at 100 Pa and what it gives off at 0.1 Pa, this layer's free energy is about 1.2 eV a cell above that of a layer of 1 molecule, by r²SCAN+rVV10 and a lone molecule's thermal terms. So it would fill only with more of the inhibitor, or less of that gas."]}}}, "precursor_on_a_full_layer": {"TiN(100)": {"cell": "1.78 nm², with 360 atoms in the slab and its layer, 2×2 k-points and a cutoff of 540 eV", "not_searched": ["The clean face's reaction Ru(tmm)(CO)₃ → C₇H₅O₃Ru* + H*, by C–H scission, with the H going to the face's N wasn't searched here.", "The clean face's reaction Ru(tmm)(CO)₃ → RuC₇H₆O₃*, with new covalent bonds wasn't searched here."], "whole_molecule": {"held_by": "no bond or hydrogen bond, going by distances", "shortest_distances_Å": {"its O to an inhibitor's H": 2.55}, "height_of_its_Ru_above_the_undisturbed_layer's_highest_heavy_atom_Å": 3.9, "bader_charge_of_the_bound_molecule_e": -0.01, "binding_energy_eV": {"r²SCAN+rVV10": -0.3, "rev-vdW-DF2": -0.24, "optB88-vdW": -0.41, "spread": "0.17 eV (57%)"}, "vibrations": "estimated", "desorption": {"log10_rate_constant_per_second": {"r²SCAN+rVV10": ["at once", "at once", "at once"], "rev-vdW-DF2": ["at once", "at once", "at once"], "optB88-vdW": ["at once", "at once", "at once"]}}}}, "SiO₂": "It wasn't calculated, since this layer isn't shown to stay at any of these temperatures, by any of the methods."}, "precursor_on_a_layer_with_one_molecule_missing": {"TiN(100)": {"cell": "1.78 nm², with 340 atoms in the slab and its layer, 2×2 k-points and a cutoff of 540 eV", "not_searched": ["The clean face's reaction Ru(tmm)(CO)₃ → C₇H₅O₃Ru* + H*, by C–H scission, with the H going to the face's N wasn't searched here.", "The clean face's reaction Ru(tmm)(CO)₃ → RuC₇H₆O₃*, with new covalent bonds wasn't searched here."], "whole_molecule": {"held_by": "no bond or hydrogen bond, going by distances", "shortest_distances_Å": {"its H to an inhibitor's H": 2.18}, "height_of_its_Ru_above_the_undisturbed_layer's_highest_heavy_atom_Å": 2.0, "bader_charge_of_the_bound_molecule_e": -0.02, "binding_energy_eV": {"r²SCAN+rVV10": -0.57, "rev-vdW-DF2": -0.49, "optB88-vdW": -0.76, "spread": "0.27 eV (47%)"}, "vibrations": "estimated", "desorption": {"log10_rate_constant_per_second": {"r²SCAN+rVV10": ["at once", "at once"], "rev-vdW-DF2": ["at once", "at once", "at once"], "optB88-vdW": [9.8, 11.3, 12.3]}}}, "fastest_reaction_by_r²SCAN+rVV10_at_250_C": {"equation": "[C₆H₁₃S]* + Ru(tmm)(CO)₃ → [C₆H₁₃S]Ru(tmm)(CO)₂* + CO, where the inhibitor's group is in square brackets", "doubts": ["Its way in between the inhibitors wasn't followed all the way from the gas, and may have a higher point.", "Some of these results are doubtful; see the notes after them."], "sort": "an attack at a lone pair of the inhibitor's S", "lengths_at_its_top_Å": {"Ru–C, parting": 2.6, "Ru–S, forming": 3.0}, "reaction_energy_with_the_by_product_in_the_gas_eV": {"r²SCAN+rVV10": 1.52, "rev-vdW-DF2": 1.86, "optB88-vdW": 1.53, "spread": "0.34 eV (22%)"}, "desorption_barrier_of_the_by_product_eV": "The products lie under 0.1 eV higher apart than where the path ended, which may be a strained state.", "vibrations": "estimated", "log10_prefactor_per_second_at_250_C": 10.2, "notes_on_the_results": {"doubts": ["Its saddle wasn't followed down to the reactants and the products.", "Other bonds changed too, or an inhibitor was pushed up, and the energies include that."]}}}, "SiO₂": "It wasn't calculated, since this layer isn't shown to stay at any of these temperatures, by any of the methods."}, "comparison": {"about": "These are calculated steps on ideal slabs, and no forecast of whether or where a film grows, even where the methods agree. A rule that we built on such steps called 22 of 50 published cases of selective deposition rightly (44%), where always saying “no selectivity” gets 25. What follows comes from the same states as the rates above. The precursor's uptake is how often an empty site gains it for at least a second. Where the bound molecule stays that long, every collision is assumed to count, less any that a calculated saddle before that state turns back. Otherwise it's the collisions times the chance of its likeliest reaction that leaves its central atom there. It has a range where a product can fall back or carry that atom off, or where the whole molecule, if it ignored its neighbours, would fill most sites but leaves within a second, as the further step that uses that state up takes a second or no time. Where r²SCAN+rVV10 has a by-product leave within that second, its calculated exit is the further step, and gives no range. By our own criterion the inhibitor stays where a lone molecule takes the layer's form within 100 s at 100 Pa, and then can't return to the gas within a second. A form that loses an H to a metal, or an acidic one to a bare metallic nitride's N or a metal's adsorbed O (whose hop to the metal is assumed), stays instead unless it's over 0.2 eV uphill in free energy, with that H adsorbed or gone as H₂ at 0.1 Pa, and always where we lack the H's energy. The layer is then taken to be complete, unless heat removes one of its molecules, or takes one over the top of a scission on a metal (other than a β hydrogen's), within a second, which may only thin it, and the precursor then has no rate. Nor has it where a form that wouldn't last crosses such a top, or loses one of two fragments other than H, sooner than it returns to the gas. Otherwise, where no form stays the surface is taken to be clean, though a few molecules may still break there, and where only another form does, whose layer wasn't calculated, the precursor has no rate. A layer is full by our own cut-off on what a further molecule gains, and a missing molecule's site is as it was before the inhibitor came. Further bonds, cross-links and reactions of a molecule's leftover ligands are left out, and only a few sorts of loss were searched. A form that has given off a by-product is assumed not to return, though on a hydroxylated oxide it might, by taking a neighbouring OH's proton.", "the_inhibitor's_fate": {"TiN(100)": {"r²SCAN+rVV10": ["stays", "stays", "stays"], "rev-vdW-DF2": ["stays", "stays", "stays"], "optB88-vdW": ["stays", "stays", "stays"]}, "SiO₂": {"r²SCAN+rVV10": ["reacts too slowly to stay", "reacts too slowly to stay", "reacts too slowly to stay"], "rev-vdW-DF2": ["reacts too slowly to stay", "reacts too slowly to stay", "reacts too slowly to stay"], "optB88-vdW": ["reacts too slowly to stay", "reacts too slowly to stay", "reacts too slowly to stay"], "HSE06-D3(BJ)": ["reacts too slowly to stay", "reacts too slowly to stay", "reacts too slowly to stay"], "ωB97M-V": ["reacts too slowly to stay", "reacts too slowly to stay", "reacts too slowly to stay"]}}, "log10_of_the_precursor's_uptake_on_TiN(100)_over_that_on_SiO₂": {"without the inhibitor": {"r²SCAN+rVV10": [7.6, "6.8 to 8.0", "3.2 to 9.5"], "rev-vdW-DF2": ["5.3 to 7.1", "2.6 to 7.3", "0.3 to 8.0"], "optB88-vdW": [4.2, "1.8 to 5.7", "-0.4 to 6.8"], "spread": [3.4, 5.0, 3.6]}}, "at_250_C": {"the inhibitor": "By r²SCAN+rVV10, on TiN(100) the inhibitor stays, and on SiO₂ it reacts too slowly to stay. On TiN(100) the layer's form lasts only if the H that it loses is carried off.", "without the inhibitor": "By r²SCAN+rVV10, on TiN(100) the precursor is taken up by reacting (Ru(tmm)(CO)₃ → Ru(tmm)(CO)₂* + CO*), at about 10^3 s⁻¹, or at about 10^4 s⁻¹ if the product of another path (Ru(tmm)(CO)₃ → RuC₇H₆O₃*, with new covalent bonds), which can fall back, is used up at once. On SiO₂ the precursor is taken up by reacting (O–H* + Ru(tmm)(CO)₃ → O–Ru(CO)₃(tmm·H)*), at about 10^-4 s⁻¹. Its calculated uptake is at least tenfold faster on TiN(100) by all 3 methods."}}, "run_times": {"about": "Measured hours of all the calculations that this pair draws on, most of which other records share. A card is a GPU.", "programs": ["dft", "dft", "PET-MAD-S 1.6.0", "dft-python", "simple-dftd3 1.7"], "r²SCAN+rVV10": {"core_hours": 3250.28}, "rev-vdW-DF2": {"core_hours": 273.19}, "optB88-vdW": {"core_hours": 291.61}, "HSE06-D3(BJ)": {"core_hours": 1.34, "card_hours": 0.13}, "ωB97M-V": {"core_hours": 4.88, "card_hours": 0.3}, "searches, and other runs": {"core_hours": 1388.55, "card_hours": 0.33}}}